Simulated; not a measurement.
{"step": "Mo((CH3)3CN)2Cl2* → Mo(CH3C(CH2)(CH3)N)((CH3)3CN)Cl2* + H*", "covered_by": "Cl*, 12 in the cell, or 6.8 a nm²", "face": "Mo(110)", "about": "Part of a network of reactions for the thermal atomic layer deposition of Mo on itself. The slab was cut from the crystal at rev-vdW-DF2's lattice (a = 3.149 Å), and is 6.7 Å thick, with its lowest 50% of atoms held. In rev-vdW-DF2's tests of this slab with Cl, CO and an adatom, a finer k-mesh than the energies' moved an energy of adsorption by up to 0.03 eV (1.5%), a wider cell (where the site was the same) by 0.02 eV (0.8%), and more held layers by 0.02 eV (0.9%), where the percentages are of those energies' mean size. ", "method": "Plane-wave PAW DFT in our DFT code. rev-vdW-DF2 made the structures and vibrations, from starts that learned potentials proposed, and r²SCAN+rVV10, optB88-vdW and RPBE are single points on those structures. optB88-vdW is close kin to rev-vdW-DF2, so their agreement shows little. RPBE has no dispersion, so it binds large fragments too weakly, to the slab and to each other. A star marks what is adsorbed. Energies are electronic, with no zero-point energy unless they say so. PET-MAD ran with D3 dispersion. The slab is Mo100, with its lowest 50 atoms held, in a cell of 1.75 nm² by 27.5 Å, with a dipole correction. Its k-mesh is 2×2 shifted for structures and 3×3 for energies, which are extrapolated from a Gaussian smearing of 0.2 eV. Each energy had a search for lower electronic states. rev-vdW-DF2's also tested for a magnet, and the other methods have spin only where it found one. In a bond or a structure the slab's atoms are marked (s) and the layer's (l), and z is from the slab's highest atom under the layer alone. Atoms count as bonded within 1.22 times the sum of their covalent radii plus 0.1 Å, and hollows of different stacking aren't told apart. Wavenumbers are with the slab held still, so by the reduced mass the stretch of a bond to one of its atoms is too low, by up to about half where that atom is much the lighter. The layer is held still too, so the stretch of a heavy atom's bond to one of its light atoms can be several times too low. The layer's copies are spectators, and whatever the equation names is added to them. Every structure has that same count, which stay whole on the slab but are arranged anew, and its energy is taken against the layer alone, as its own search arranged it, which needn't be the lowest way. What is added can squeeze the spectators into the rest of a small cell, which can cost more than on a wide face at this coverage. Only a metal atom that is added, bare or in a complex, may bond to spectators, and not if one of its ligands is their like. Any other bond to one counts as another species, and so as another step. Whether such a layer would form, or last at a process's temperature, isn't tested here. Each reactant and product is at its lowest found, in a cell of its own with the whole layer. But Mo((CH3)3CN)2Cl2* was sought by landing the free molecule, so a lower form may lie behind a barrier. A path may pass through such a form, and the values still count from the given one.", "the_layer_alone_in_rev-vdW-DF2": {"copies_by_their_bonds": {"Cl to 3 Mo": 11, "Cl to 2 Mo": 1}}, "search": "The learned potential PET-MAD began 18 scans and 40 guesses with the bonds half made, tried tops in 64 further arrangements of the spectators, and refined the lowest. A further search put DFT's top on the clean face among the spectators. DFT tried only the lowest few paths, and a lower one may exist. Moves between sites, of the spectators too, are taken to be faster than the step.", "known_errors": ["Against 15 barriers of small molecules on Ru, Rh, Ir and NiAl, derived from measurements (three are those of functionals that match molecular beams, one of them RPBE), the mean absolute error was 0.41 eV (46% of the mean size) in rev-vdW-DF2, 0.50 (55%) in r²SCAN+rVV10, 0.35 (39%) in optB88-vdW and 0.16 (18%) in RPBE. On average rev-vdW-DF2 put the 7 from the gas 0.56 eV (77%) too low, the 5 splittings on the surface 0.29 eV (31%) too low and the 3 recombinations 0.28 eV (22%) too high. In rev-vdW-DF2, 29 differences between them of over 0.2 eV (0.87 on average) were 58% off, and 86% had the right sign. So rev-vdW-DF2 missed our pass mark (0.2 eV and 25%, with differences under 50% off and 85% right in sign). RPBE met it. Trends between faces are barely tested. No measured case had a halogen, a precursor or a large ligand, or was on Mo or a silicide.", "In all 26 whole reactions that were checked against tabulated enthalpies (of metal halides, carbonyls and RuO₄), all four methods put the way from the gaseous precursor to the film too far uphill, by a mean 1.6 to 1.9 eV a molecule (47% to 57% of the mean size). Their spread doesn't show this error, and how it's shared among the steps is unknown.", "That check is of clean faces. Among spectators only two values were checked, water's binding among O on Ru and CO's barrier to burning among O on Rh (with 0.44 of a layer, against the measured 0.5), and the mean absolute error was 0.18 eV (20% of the mean size) in rev-vdW-DF2, 0.33 (37%) in r²SCAN+rVV10, 0.18 (21%) in optB88-vdW and 0.27 (30%) in RPBE. These are too few for a pass.", "A lower arrangement may exist. A fragment that is no step's reactant has seldom had such a start.", "Of 161 random states and tops on covered faces, a search twice as long from another seed found one lower by over 0.1 eV for 29 (18%), by 1.12 eV at most, and only a higher one for 25. It found one for 1 of the 2 that had none.", "In 14 random cases with no spin in the narrower cells, VASP's r²SCAN+rVV10 gave the saddles' heights over their two ends within 0.008 eV of this program's on average (1.0% of their mean size), and 0.04 eV at worst."], "outcome": "The top is a saddle that was converged on DFT's forces, with a negative curvature along its mode. DFT relaxations from its two sides gave the structures before and after it. Those could stop at 0.05 eV/Å, so either may be a shelf and no true minimum.", "top_above_the_reactants_eV": {"covered": {"rev-vdW-DF2": 0.92, "r²SCAN+rVV10": 0.84, "optB88-vdW": 1.01, "RPBE": 1.72, "range": "0.88 eV, 78% of their mean size (0.17 eV without RPBE)"}, "clean": {"rev-vdW-DF2": 0.7, "r²SCAN+rVV10": 0.73, "optB88-vdW": 0.81, "RPBE": 0.86}}, "top_above_the_free_molecule_eV": {"covered": {"rev-vdW-DF2": -1.05, "r²SCAN+rVV10": -1.53, "optB88-vdW": -0.98, "RPBE": 3.48, "range": "5.01 eV, 285% of their mean size (0.55 eV without RPBE)", "signs": "differ, but only by RPBE's"}, "clean": {"rev-vdW-DF2": -4.83, "r²SCAN+rVV10": -5.39, "optB88-vdW": -4.73, "RPBE": -1.46}}, "rise_of_the_top_from_the_clean_face_eV": {"rev-vdW-DF2": 3.78, "r²SCAN+rVV10": 3.86, "optB88-vdW": 3.75, "RPBE": 4.94, "range": "1.19 eV, 29% of their mean size (0.11 eV without RPBE)", "signs": "agree"}, "entrance": "PET-MAD pressed the molecule through the layer onto the slab and lifted it off in several ways, and DFT relaxed only the highest point of the lowest one or two, with the height of its centre held and springs that keep its bonds from stretching far, which can raise it. A point whose layer then moved by over 0.8 Å is passed over, so the easiest way in may be lower. It lay 3.6 Å from the slab, and at 0.04 eV against the free molecule in rev-vdW-DF2. So no clear barrier over the gas was seen, but the potential may hide one further in.", "rates": {"about": "By transition-state theory, at kT/h over the highest in free energy of the top and the two sides, with no tunnelling, diffusion or count of equivalent paths. Where two fragments meet, a constant is per site, and is to be multiplied by both coverages. The adsorbate's atoms vibrate harmonically on a rigid slab, with imaginary modes and those under 50 cm⁻¹ raised to that, which understates the entropy of what is loosely bound. They leave out the layer's own vibrations and the entropy of its arrangements. The products apart have no energy here, so no rise to them is counted.", "°C": [200, 300, 400], "forward": {"rev-vdW-DF2_zero_point_change_to_the_top_eV": -0.15, "rev-vdW-DF2_prefactor_over_the_top_at_300_°C_per_s": "1.2e+12", "log10_rate_constant_per_s": {"rev-vdW-DF2": [3.8, 5.3, 6.4], "r²SCAN+rVV10": [4.7, 6.0, 7.0], "optB88-vdW": [2.9, 4.5, 5.7], "RPBE": [-4.6, -1.7, 0.4], "range": [9.3, 7.7, 6.6], "range_without_RPBE": [1.8, 1.5, 1.3]}}, "from_the_gas": {"about": "Of an ideal gas that is trapped at every collision, and then either leaves or takes this step, on 15 sites a nm². It assumes a free way to where the path begins, which may be a ready hole in the layer, so the real chance may be orders of magnitude lower.", "collisions_per_site_and_s_at_10_Pa": [4600.0, 4200.0, 3900.0], "log10_chance_per_collision_if_the_way_in_is_free": {"rev-vdW-DF2": [0.0, -0.1, -0.9], "r²SCAN+rVV10": [0.0, 0.0, 0.0], "optB88-vdW": [0.0, -0.3, -1.4], "RPBE": [-45.7, -39.3, -34.8], "range": [45.7, 39.3, 34.8], "range_without_RPBE": [0.0, 0.3, 1.4]}}}, "in_rev-vdW-DF2": {"apart": {"Mo((CH3)3CN)2Cl2*": "Mo to 4 Mo; N to 1 Mo; Cl to 3 Mo; Cl to 1 Mo"}, "along_the_path": {"before": {"eV_against_the_top_on_the_structures_mesh": -0.75, "parting_C25–H26_Å": 1.11, "bonded": "Mo to 3 Mo; N to 1 Mo (×2); Cl to 3 Mo"}, "top": {"eV_against_the_top_on_the_structures_mesh": 0.0, "parting_C25–H26_Å": 1.66, "bonded": "Mo to 3 Mo; N to 1 Mo (×2); C to 1 Mo; H to 2 Mo; Cl to 3 Mo"}, "after": {"eV_against_the_top_on_the_structures_mesh": -0.3, "parting_C25–H26_Å": 2.33, "bonded": "Mo to 3 Mo; N to 1 Mo (×2); C to 1 Mo; H to 3 Mo; Cl to 3 Mo"}}, "at_the_top": {"bonds_to_the_slab_Å": {"Mo1–Mo(s)": [2.58, 2.65, 2.88], "N15–Mo(s)": [2.01], "C25–Mo(s)": [2.34], "H26–Mo(s)": [1.79, 1.97], "N29–Mo(s)": [2.02], "Cl31–Mo(s)": [2.51, 2.57, 2.61]}, "own_bonds_Å": {"C2–C6": 1.52, "C6–C7": 1.54, "C6–C11": 1.53, "Mo1–N15": 1.95, "C6–N15": 1.5, "C16–C20": 1.54, "C20–C21": 1.53, "C20–C25": 1.53, "Mo1–N29": 1.91, "C20–N29": 1.47, "Mo1–Cl30": 2.34, "Mo1–Cl31": 2.72}, "bader_charge_e": -1.69, "bader_charges_e": {"Mo1": 1.28, "C2": 0.03, "C6": 0.33, "C7": -0.0, "C11": 0.03, "N15": -1.12, "C16": 0.02, "C20": 0.35, "C21": 0.02, "C25": -0.24, "N29": -1.1, "Cl30": -0.56, "Cl31": -0.57}, "work_function_eV": {"the_layer_alone": 4.7, "with_it": 4.44}, "wavenumbers_cm-1": "622i 77 93 94 100 119 128 133 142 167 178 186 191 197 205 213 226 230 239 248 266 272 291 296 304 323 341 346 387 400 424 449 481 492 512 536 592 649 782 803 834 894 898 899 904 926 934 974 979 1005 1008 1038 1053 1136 1144 1176 1196 1207 1216 1330 1336 1339 1351 1368 1375 1412 1417 1419 1429 1430 1439 1439 1449 1455 1461 1636 2946 2950 2952 2953 2958 2959 3008 3011 3027 3029 3031 3032 3036 3053 3062 3094 3108", "to_the_nearest_spectators_Å": ["H28–Cl(l) 2.29", "H22–Cl(l) 2.42", "H4–Cl(l) 2.53"], "structure_Å": "Mo1 0.00 0.00 2.16; C2 -1.49 -3.57 3.49; H3 -2.42 -2.99 3.38; H4 -1.41 -4.26 2.65; H5 -1.55 -4.16 4.42; C6 -0.28 -2.65 3.52; C7 -0.52 -1.65 4.67; H8 -0.55 -2.21 5.62; H9 0.29 -0.92 4.76; H10 -1.47 -1.11 4.56; C11 0.99 -3.45 3.82; H12 1.83 -2.78 4.05; H13 1.28 -4.07 2.96; H14 0.82 -4.11 4.68; N15 -0.15 -1.94 2.21; C16 2.91 -0.11 4.23; H17 2.01 -0.01 4.85; H18 3.78 0.12 4.87; H19 3.01 -1.14 3.87; C20 2.88 0.89 3.06; C21 2.63 2.27 3.66; H22 2.42 3.01 2.89; H23 1.76 2.25 4.33; H24 3.51 2.59 4.24; C25 4.22 0.79 2.32; H26 4.03 2.01 1.21; H27 5.01 1.36 2.82; H28 4.51 -0.27 2.34; N29 1.82 0.56 2.09; Cl30 -0.80 1.60 3.66; Cl31 -2.69 -0.30 1.85; Mo(s) -1.19 0.51 -0.07; Mo(s) -0.32 -2.10 0.20; Mo(s) 1.52 0.64 0.09; Mo(s) 4.25 0.71 -0.01; Mo(s) 3.33 3.22 -0.17; Mo(s) -3.96 0.58 -0.13; Mo(s) -2.96 -2.03 -0.07; Cl(l) 6.52 -1.23 1.80; Cl(l) 3.73 4.71 1.76; Cl(l) -3.39 -5.62 1.85"}}, "notes": ["In RPBE the reactant lies above the free molecule at this structure, so barriers and rates from that state mean little there."], "doubts": ["Some of these results are doubtful; see the notes after them."], "notes_on_the_results": {"doubts": ["In Mo((CH3)3CN)2Cl2* one Mo–Cl bond is 2.96 Å, against another's 2.37, so that ligand has nearly left.", "In rev-vdW-DF2 1 of 5 starts of Mo((CH3)3CN)2Cl2* on the clean face didn't stay as they were. The lowest of those became Mo((CH3)3CN)2Cl* + Cl*, 0.01 eV below the given state, which may be short-lived.", "On PET-MAD 58 of 112 starts of Mo((CH3)3CN)2Cl2* on the clean face broke up, so it may split as it lands. Its state is only the lowest that stayed whole."]}, "run_times": ["a search for a fragment's layers with the learned potential PET-MAD (125 atoms): 3,703 s on 16 vCPUs (Intel Xeon).", "anneals by molecular dynamics, and relaxations with a learned potential, and not DFT (112 atoms): 143 s on one shared H100.", "relaxations with a learned potential, and not DFT (112 atoms): 2 s on one shared H100.", "rev-vdW-DF2 relaxation of a slab in our DFT code, 4 runs (112 atoms): 140 to 369 s each on 16 vCPUs (AMD EPYC, Intel Xeon).", "rev-vdW-DF2 single point on a slab in our DFT code, with a search for lower electronic states, 2 runs (112 atoms): 100 to 813 s each on 16 vCPUs (AMD EPYC, Intel Xeon).", "a search for a fragment's poses with the learned potential PET-MAD (131 atoms): 2,173 s on 16 vCPUs (AMD EPYC).", "a search for a step's saddles with the learned potential PET-MAD, 3 runs (131 to 143 atoms): 1,226 to 2,068 s each on 16 vCPUs (AMD EPYC, Intel Xeon).", "a search for a fragment's poses among spectators with the learned potential PET-MAD (143 atoms): 1,896 s on 16 vCPUs (Intel Xeon).", "rev-vdW-DF2 search for a saddle and its ends in our DFT code, with the learned potential PET-MAD choosing the steps, 3 runs (143 atoms): 1,095 to 2,806 s each on 16 vCPUs (AMD EPYC, Intel Xeon).", "a run of our DFT code that needed more memory, 2 runs (112 to 143 atoms): 293 to 932 s each on 16 vCPUs (AMD EPYC, Intel Xeon).", "rev-vdW-DF2 single point on a slab in our DFT code, with a search for lower electronic states, 2 runs (112 to 143 atoms): 420 to 616 s each on 32 vCPUs (AMD EPYC, Intel Xeon).", "r²SCAN+rVV10 single point on a slab in our DFT code, with a search for lower electronic states, 2 runs (112 to 143 atoms): 378 to 969 s each on 16 vCPUs (AMD EPYC, Intel Xeon).", "optB88-vdW single point on a slab in our DFT code, with a search for lower electronic states, 2 runs (112 to 143 atoms): 95 to 335 s each on 16 vCPUs (AMD EPYC, Intel Xeon).", "RPBE single point on a slab in our DFT code, with a search for lower electronic states, 2 runs (112 to 143 atoms): 110 to 142 s each on 16 vCPUs (AMD EPYC, Intel Xeon).", "rev-vdW-DF2 force constants of an adsorbate by finite differences in our DFT code, 6 runs (143 atoms): 1,230 to 6,419 s each on 16 vCPUs (AMD EPYC, Intel Xeon)."]}